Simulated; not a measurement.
{"formula": "La2Mo3O12", "space_group": "C2/c", "property": "orbital make-up of the electronic states", "method": {"name": "r²SCAN, with Löwdin's projections of the states", "program": "our DFT code", "known_error": "In our tests on 61 crystals, our DFT code and VASP agreed within 0.05 eV on a centre and 1 point on a share nine times in ten, but another choice of orbitals often changes a share by 10 to 60% of itself, and typically moves a centre by 0.1 eV, or by 0.3 for an early metal's d and 0.7 for a metal's p."}, "notes": ["Our DFT code projects the states on free atoms' orbitals, made orthogonal by Löwdin's method, and our own script averages over energy, so counts and shares are approximate.", "A shell's centre is the mean energy of the middle 80% of its filled states, over all its element's atoms, and its marks are the means around their 10% and 90% points. Its count includes its share of the bonds, so a formally empty shell has one too.", "What a shell has below the lowest energy that is counted, as in the 2s bands of N, O and F, is left out, so its count can be short.", "Energies are from the valence-band top, and states are counted down to −12 eV. A shell may have gaps between its marks, so its centre is a mean and needn't be a level. Weight in a distant band can pull a mark far out, and the centre too.", "The shares of the highest filled and the lowest empty state are means over any states that are degenerate with them. Those within 0.3 eV can differ, since a flatter band nearby can outweigh that state.", "The rest of the states lies in shells that aren't named, such as most elements' outer s, or in no orbital, as between the atoms. Most metals' empty p shells aren't projected on, so their neighbours' counts and shares take in part of that weight.", "The d shell of La is wide enough to take in part of the neighbours' states, so its weight in the filled states can be too high.", "The f shell of La is empty in the free atom, so its count is mixed in from other states, and its weight in the filled states depends much on the projection.", "r²SCAN puts the empty f levels of La too low, so their share of the lowest empty states can be too high.", "The remaining notes are on the crystal's structure and ground state.", "In a wide-gap oxide of Ti, V, Nb, Ta, Mo or W, the gap in r²SCAN is typically 0 to 15% below the measured edge of absorption, by our tests."], "structure": {"cell": {"a": 7.594, "b": 11.909, "c": 12.035, "beta": 108.26}, "sites": [["La", "8f", 0.1706, 0.1236, 0.0908], ["Mo", "4e", 0, 0.8751, 0.25], ["Mo", "8f", 0.1656, 0.3708, 0.5746], ["O", "8f", 0.0169, 0.447, 0.9007], ["O", "8f", 0.0621, 0.2748, 0.4616], ["O", "8f", 0.1203, 0.2036, 0.8797], ["O", "8f", 0.157, 0.0442, 0.4576], ["O", "8f", 0.1622, 0.0385, 0.7168], ["O", "8f", 0.232, 0.1978, 0.291]], "relaxed_in": "r²SCAN", "starting_structure": "a calculated one from the Materials Project"}, "values": {"filled_shells": {"La 5d": {"electrons_per_atom": 1.0, "centre_eV": -2.72, "lower_mark_eV": -4.2, "upper_mark_eV": -0.9}, "La 4f": {"electrons_per_atom": 0.2, "centre_eV": -1.71, "lower_mark_eV": -3.6, "upper_mark_eV": -0.4}, "Mo 4d": {"electrons_per_atom": 3.4, "centre_eV": -3.59, "lower_mark_eV": -4.3, "upper_mark_eV": -2.6}, "O 2p": {"electrons_per_atom": 4.7, "centre_eV": -1.85, "lower_mark_eV": -3.9, "upper_mark_eV": -0.3}}, "shares_within_0.3_eV_of_the_valence_band_top_percent": {"O 2p": 96, "La 5d": 1, "Mo 4d": 1, "the rest": 2}, "shares_within_0.3_eV_of_the_conduction_band_bottom_percent": {"Mo 4d": 54, "O 2p": 28, "La 5d": 9, "La 4f": 4, "the rest": 5}, "shares_of_the_highest_filled_state_percent": {"O 2p": 97, "La 4f": 1, "the rest": 2}, "shares_of_the_lowest_empty_state_percent": {"Mo 4d": 55, "O 2p": 24, "La 5d": 14, "La 4f": 2, "the rest": 5}}, "ground_state": {"method": "r²SCAN", "program": "our DFT code", "energy_above_hull_meV_per_atom": 0, "magnetic_order": "none"}, "run_times": {"this_property": ["Our DFT code, r²SCAN single point with density of states (34 atoms, 48 k-points, 405-point k-mesh for the density of states): 75 s on 16 vCPUs (AMD EPYC)."]}}